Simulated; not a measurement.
{"formula": "RbFe3P3O8F6", "space_group": "C2/c", "property": "Bader charges", "method": {"name": "r²SCAN+U (U = 2.5 eV on Fe), with Bader's analysis of the density", "program": "our DFT code", "known_error": "In our tests on over 100 crystals, our DFT code's and VASP's mean charges of an element differed by 0.01 e in the median, and by about 0.3 e at most, in perchlorates, where our DFT code's match a calculation with all the electrons."}, "notes": ["A Bader charge is not an oxidation state: in a salt it's usually smaller, and in an alloy it also counts how the atoms share the space.", "Our own script averages the atoms' charges, and gives any maximum of the density on a bond between two like atoms of a non-metal or metalloid to those atoms.", "The remaining notes are on the crystal's structure and ground state.", "In our tests on oxides, the gap in r²SCAN with a U missed measured ones by 0.5 eV on average, and was about as often too wide as too narrow.", "r²SCAN+U can choose the wrong magnetic order, or give one to a crystal that really has none."], "structure": {"cell": {"a": 19.874, "b": 7.58, "c": 7.816, "beta": 102.13}, "sites": [["Rb", "4e", 0, 0.1621, 0.25], ["Fe", "4c", 0.25, 0.25, 0], ["Fe", "8f", 0.1634, 0.476, 0.3053], ["P", "4e", 0, 0.6254, 0.25], ["P", "8f", 0.1704, 0.1494, 0.582], ["O", "8f", 0.0568, 0.4727, 0.6982], ["O", "8f", 0.1436, 0.2476, 0.4138], ["O", "8f", 0.1874, 0.2673, 0.7421], ["O", "8f", 0.2258, 0.0151, 0.5777], ["F", "8f", 0.0293, 0.2372, 0.8959], ["F", "8f", 0.105, 0.039, 0.6063], ["F", "8f", 0.1693, 0.38, 0.0587]], "relaxed_in": "r²SCAN+U (U = 2.5 eV on Fe)", "starting_structure": "a calculated one from the Materials Project"}, "values": {"mean_charges_e": {"Rb": 0.93, "Fe": 1.58, "P": 3.9, "O": -1.55, "F": -0.83}, "mean_basin_volumes_Å3": {"Rb": 25.8, "Fe": 9.9, "P": 2.9, "O": 16.4, "F": 15.4}}, "ground_state": {"method": "r²SCAN+U", "program": "our DFT code", "energy_above_hull_meV_per_atom": 1, "magnetic_order": "antiferromagnetic"}, "run_times": {"this_property": ["Our DFT code, r²SCAN+U single point with Bader charges (42 atoms, 75 k-points, spin-polarised): 3.7 min on 16 vCPUs (AMD EPYC)."]}}